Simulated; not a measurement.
{"formula": "SrCaMn(PO4)2", "space_group": "P-1", "property": "electric field gradients and quadrupole couplings", "method": {"name": "r²SCAN+U (U = 1.7 eV on Mn)", "program": "dft", "known_error": "In our tests on 74 crystals, none a known magnet or with a U, 83 quadrupole couplings lay typically 10% from the measured ones, but small ones can be far off, and in four salts with nearly degenerate d orbitals Fe's Mössbauer splittings were mostly 1.6 to 3 times too large."}, "notes": ["The gradients are for atoms at rest. Vzz is the tensor's principal value of largest size. A coupling is the size of eQVzz/h, for the isotope's tabulated quadrupole moment Q (Stone, IAEA, INDC(NDS)-0833, 2021). A site's number counts its element's sites in the structure's order.", "The gradients are those of the magnetic state, whose order, uneven filling of the orbitals or slight distortion can give a site a gradient or an asymmetry that the structure's symmetry forbids. Where it makes a site's atoms differ, the largest is given. An NQR line leaves out the hyperfine field of that order, which would split it.", "The remaining notes are on the crystal's structure and ground state.", "In our tests on oxides of divalent Mn or Ni, the gap in r²SCAN with a U was mostly too narrow, by up to 1.8 eV.", "r²SCAN+U can choose the wrong magnetic order, or give one to a crystal that really has none."], "caution": "Some of these results are doubtful; see the notes after them.", "structure": {"cell": {"a": 5.67, "b": 6.88, "c": 9.527, "alpha": 108.96, "beta": 101.29, "gamma": 98.74}, "sites": [["Sr", "2i", 0.2342, 0.1936, 0.4392], ["Ca", "2i", 0.4863, 0.5765, 0.8349], ["Mn", "2i", 0.1326, 0.8369, 0.0598], ["P", "2i", 0.1192, 0.5881, 0.2851], ["P", "2i", 0.3356, 0.0344, 0.7984], ["O", "2i", 0.0838, 0.427, 0.1194], ["O", "2i", 0.1096, 0.4545, 0.6574], ["O", "2i", 0.1222, 0.9639, 0.8654], ["O", "2i", 0.1682, 0.8094, 0.2779], ["O", "2i", 0.2358, 0.0049, 0.6312], ["O", "2i", 0.3517, 0.5542, 0.3815], ["O", "2i", 0.4653, 0.096, 0.1857], ["O", "2i", 0.4694, 0.2679, 0.9025]], "relaxed_in": "r²SCAN+U (U = 1.7 eV on Mn)", "starting_structure": "a calculated one from the Materials Project"}, "values": {"sites": {"Sr": {"Vzz_1e21_V_per_m2": -7.09, "asymmetry": 0.65, "isotope": "87Sr", "quadrupole_coupling_size_MHz": 52.3, "highest_NQR_line_MHz": 8.41}, "Ca": {"Vzz_1e21_V_per_m2": -2.12, "asymmetry": 0.89, "isotope": "43Ca", "quadrupole_coupling_size_MHz": 2.1, "highest_NQR_line_MHz": 0.41}, "Mn": {"Vzz_1e21_V_per_m2": -5.12, "asymmetry": 0.73, "Vzz_axis": "at 25° to its shortest bond (to O)", "isotope": "55Mn", "quadrupole_coupling_size_MHz": 40.8, "highest_NQR_line_MHz": 11.3}, "P1": {"Vzz_1e21_V_per_m2": 2.16, "asymmetry": 0.36}, "P2": {"Vzz_1e21_V_per_m2": -2.4, "asymmetry": 0.34}, "O1": {"Vzz_1e21_V_per_m2": 9.22, "asymmetry": 0.43, "isotope": "17O", "quadrupole_coupling_size_MHz": 5.71, "highest_NQR_line_MHz": 1.65}, "O2": {"Vzz_1e21_V_per_m2": 8.04, "asymmetry": 0.13, "isotope": "17O", "quadrupole_coupling_size_MHz": 4.98, "highest_NQR_line_MHz": 1.49}, "O3": {"Vzz_1e21_V_per_m2": 8.92, "asymmetry": 0.21, "isotope": "17O", "quadrupole_coupling_size_MHz": 5.52, "highest_NQR_line_MHz": 1.64}, "O4": {"Vzz_1e21_V_per_m2": 8.56, "asymmetry": 0.45, "isotope": "17O", "quadrupole_coupling_size_MHz": 5.3, "highest_NQR_line_MHz": 1.53}, "O5": {"Vzz_1e21_V_per_m2": 8.33, "asymmetry": 0.25, "isotope": "17O", "quadrupole_coupling_size_MHz": 5.16, "highest_NQR_line_MHz": 1.53}, "O6": {"Vzz_1e21_V_per_m2": 7.81, "asymmetry": 0.14, "isotope": "17O", "quadrupole_coupling_size_MHz": 4.84, "highest_NQR_line_MHz": 1.45}, "O7": {"Vzz_1e21_V_per_m2": 8.37, "asymmetry": 0.28, "isotope": "17O", "quadrupole_coupling_size_MHz": 5.18, "highest_NQR_line_MHz": 1.53}, "O8": {"Vzz_1e21_V_per_m2": 8.23, "asymmetry": 0.34, "isotope": "17O", "quadrupole_coupling_size_MHz": 5.1, "highest_NQR_line_MHz": 1.5}}}, "ground_state": {"method": "r²SCAN+U", "program": "dft", "energy_above_hull_meV_per_atom": 16, "magnetic_order": "antiferromagnetic"}, "notes_on_the_results": {"notes": ["By Löwdin's projections, Mn's d orbitals hold 5.21 electrons, and dxy + dx²−y² − (dxz + dyz)/2 − dz² is −0.02, with z along the axis of Vzz. These counts move charge from anions to cations, so they compare only between sites with like neighbours, and to about 0.03 electron. A positive imbalance makes Vzz more positive, but uneven p orbitals, which aren't counted, often outweigh it.", "Where the asymmetry is near 1, Vzz's sign and axis say little."]}, "run_times": {"this_property": ["r²SCAN+U single point with electric field gradients (52 atoms, 72 k-points, spin-polarised): 67 s on 16 vCPUs (AMD EPYC).", "r²SCAN+U single point (52 atoms, 72 k-points, spin-polarised): 1.7 min on 16 vCPUs (AMD EPYC).", "Together these used 45 vCPU-minutes."]}}